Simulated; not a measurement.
{"formula": "Ag2CdGeTe2Se2", "space_group": "C2", "property": "point defect", "of": {"defect": "In on Cd's site"}, "method": {"name": "DD-RSH-CAM supercell at one k-point, with the atoms held where r²SCAN+rVV10 left them after a search in PBEsol, and corrected for its size", "program": "VASP 6.6.1, with our DFT code for the band gap and the permittivities, and pydefect 0.10.1 for the correction", "known_error": "Seventeen donors' levels were 0.19 eV from measured ones on average, but the six deeper than 0.1 eV were 0.4 off and the worst 1.7."}, "notes": ["Those differ slightly, which adds to the error of any difference between the runs, and can by itself fail a check.", "Charges from +1 to −1 were calculated, in a supercell of 48 atoms whose images lie 11.5 Å apart. There, at one mean-value k-point, away from Γ, VASP relaxed twelve defect structures with PBEsol, and then, with r²SCAN+rVV10, the best at each charge that the defect held. A relaxation stops, often at its first step in the second functional, once it is predicted to gain under 4 meV more in the first or 8 meV in the second, and that gain is counted. One that runs out of steps may have up to 50 meV left. The size correction (after Kumagai and Oba) uses a static permittivity of 11.1 to 12.1 by axis, from our DFT code's perturbation theory with r²SCAN. That functional gives this crystal a direct gap of only 0.35 eV, so the permittivity is a rough one, from a coarse k-mesh that avoids the points of high symmetry.", "Only the nearest neighbours are listed, so longer bonds may be left out.", "A shallow level's depth isn't the hybrid's own, since the model takes its mass and permittivity from the study in r²SCAN.", "The remaining notes are on the crystal's structure and ground state.", "The ground state's two gaps alone don't show whether spin–orbit coupling has inverted the bands.", "r²SCAN+rVV10 puts Cu's and Ag's filled d levels too high, so such a compound's gap is typically 0.6 to 1.1 eV too narrow, and can close.", "With spin–orbit coupling a gap in r²SCAN+rVV10 is usually too narrow, unless the bands are inverted, so it needn't be nearer the real one than the gap without."], "caution": "Some of these results are doubtful; see the notes after them.", "structure": {"cell": {"a": 13.625, "b": 6.096, "c": 6.067, "beta": 115.02}, "sites": [["Ag", "4c", 0.2481, 0, 0.2837], ["Cd", "2a", 0, 0.5347, 0], ["Ge", "2b", 0, 0.0522, 0.5], ["Te", "4c", 0.1307, 0.7986, 0.8459], ["Se", "4c", 0.114, 0.2608, 0.3693]], "relaxed_in": "r²SCAN+rVV10", "starting_structure": "a calculated one from the Open Quantum Materials Database"}, "values": {"host_band_gap_eV": 1.01, "stable_charges": [1, 0], "transition_levels": [{"charges": "+1/0", "above_valence_band_eV": 1.0, "below_conduction_band_eV": 0.01, "kind": "shallow donor"}]}, "ground_state": {"method": "r²SCAN+rVV10", "program": "our DFT code", "energy_above_hull_meV_per_atom": 34, "magnetic_order": "none"}, "notes_on_the_results": {"notes": ["VASP then ran DD-RSH-CAM on two of the defect's structures and on the perfect cell, with the atoms held. Those are the states that were stable in r²SCAN or might become so, and the hybrid hasn't tested any other charge. The valence-band top is the perfect cell's highest level, moved by r²SCAN's step from its k-point to the true top, and the gap of 1.0 eV is DD-RSH-CAM's by our DFT code. These values leave out spin–orbit coupling, which narrows the ground state's gap by 0.11 eV. DD-RSH-CAM's share of exact exchange falls from 100% at short range to 10% at long range, which is the inverse of the crystal's electronic permittivity, and is half way between at 0.4 Å.", "As the Fermi level rises through the gap, the defect's charge goes from +1 to 0. (+1/0) is shallow: no deeper state of its electron was found, and a hydrogen-like model with a calculated band mass of 0.11 free-electron masses binds it by roughly 0.011 eV. No negative state was found to be stable in the gap.", "Counting from the valence-band top, the study from r²SCAN+rVV10's energies, in HSE06's gap of 0.8 eV, has (+1/0) shallow, about 0.011 eV from the conduction-band bottom by a hydrogen-like model.", "At a charge of +1, it has 2 Se at 2.66 Å and 2 Te at 2.81 Å, where Cd had 2 Se at 2.70 Å and 2 Te at 2.84 Å.", "At a charge of −1 the extra electrons spread widely from each of the search's usual starting structures that settled in PBEsol, whose conduction band lies too low. So four distorted starting structures were relaxed again at a k-point where that band lies 0.15 eV higher. The lowest structure that kept those electrons localised wasn't the best at that charge back at the usual k-point. A DX centre isn't ruled out."]}, "run_times": {"this_property": ["Our DFT code, r²SCAN DFPT permittivity and Born charges with their ground state (8 atoms, 180 k-points, further k-points of its own for the field's response): 3.5 min on 16 vCPUs (AMD EPYC).", "Our DFT code, RPA@r²SCAN dielectric matrix at one q-point with its ground state (8 atoms, 4 k-points, 953 empty bands, 150 eV screening cutoff): 22 s on 16 vCPUs (AMD EPYC).", "Our DFT code, DD-RSH-CAM single point (8 atoms, 75 k-points): 2.3 min on 16 vCPUs (AMD EPYC).", "Our DFT code, DD-RSH-CAM's screened stand-in single point with band energies (8 atoms, 75 k-points, bands at 2 k-points): 3.1 min on 16 vCPUs (AMD EPYC).", "Our DFT code, r²SCAN single point, 2 runs (8 atoms): 8 s (48 k-points) and 28 s (180 k-points) on 4 vCPUs (Intel Xeon 6975P-C).", "Our DFT code, r²SCAN single point with band energies, 2 runs (8 atoms, 96 k-points): 15 s (bands at 5 k-points) and 68 s (bands at 185 k-points) on 4 vCPUs (Intel Xeon 6975P-C).", "Our DFT code, HSE06 single point with band energies (8 atoms, 75 k-points, bands at 2 k-points): 2.5 min on 16 vCPUs (AMD EPYC).", "Our DFT code, HSE06 single point (8 atoms, 75 k-points): 2.0 min on 16 vCPUs (AMD EPYC).", "Our DFT code, r²SCAN single point with band energies (8 atoms, 75 k-points, bands at 4 k-points): 16 s on 4 vCPUs (AMD EPYC).", "Our DFT code, r²SCAN DFPT permittivity and Born charges with their ground state (8 atoms, 32 k-points): 2.2 min on 16 vCPUs (AMD EPYC).", "Our DFT code, r²SCAN DFPT Γ-point phonons with their ground state (8 atoms, 32 k-points): 26 s on 16 vCPUs (AMD EPYC).", "pydefect, finite-size charge corrections, 14 runs: 2 to 4 s each on 4 vCPUs (AMD EPYC), summing to 36 s.", "Its runs, timed or not, include those on the perfect crystal, and the semilocal search for the defect's structures."]}}